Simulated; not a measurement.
{"formula": "Tb2Cu(SO4)2(TeO3)2", "space_group": "P-1", "property": "magnetic ordering temperature, exchange couplings and magnons", "method": {"name": "r²SCAN+U (U = 3 eV on Cu) fit to collinear orders' energies, with a classical Monte Carlo", "program": "Our DFT code and UppASD 6.0.2", "known_error": "Our tests had too few crystals with such spins to give its error."}, "notes": ["These values belong to the calculated collinear order, which may well not be the real one, and another order would have others.", "The couplings are from the energies of collinear orders, with the relaxed crystal held. 14 runs were made, in cells of up to 42 atoms. The k-meshes have 18 to 27 points.", "Without a U, this fit gave KCuF₃ five times its measured temperature, so with spins on Cu its temperatures may be far too high.", "The model leaves out anisotropy, which can hold a collinear order against a small gain.", "The Curie–Weiss temperature is much rougher than an ordering temperature, and can have the wrong sign where couplings compete.", "A coupling's neighbours are the number of such pairs that an atom of its first site has, on average.", "With the same couplings, quantum spins S would have mean-field and Curie–Weiss temperatures (S + 1)/S times as large as these classical ones.", "With a U the couplings and magnons may still be too strong. Classical spins order too low, which can hide that in the temperature.", "The values leave out spin–orbit coupling.", "The remaining notes are on the crystal's structure and ground state.", "Tb is calculated as trivalent, with its 4f electrons held in the core, so their moment and levels are left out. Its PAW file is pslibrary's, regenerated with an added f projector that was set by agreement with VASP.", "Tb's filled 4f level can really lie above the anions' bands, and narrow the gap greatly.", "VASP's runs for spin–orbit coupling didn't start from the ground state's filling of the orbitals, and with a U they may have ended in others.", "In our tests on ten oxides and oxychlorides of divalent Cu, the gap in r²SCAN with a U missed measured ones by 0.4 eV on average, and was from 1.0 too narrow to 0.4 too wide.", "The ground state's values with spin–orbit coupling are our DFT code's without it, plus the changes that VASP finds in r²SCAN+U, since our DFT code can't add it with our PAW files that hold 4f electrons in the core.", "r²SCAN+U can choose the wrong magnetic order, or give one to a crystal that really has none."], "caution": "Some of these results are doubtful; see the notes after them.", "structure": {"cell": {"a": 5.177, "b": 7.854, "c": 8.139, "alpha": 62.49, "beta": 74.06, "gamma": 85.32}, "sites": [["Tb", "2i", 0.0674, 0.2501, 0.5203], ["Cu", "1a", 0, 0, 0], ["Te", "2i", 0.4914, 0.7283, 0.153], ["S", "2i", 0.2551, 0.7464, 0.7513], ["O", "2i", 0.1392, 0.7461, 0.9364], ["O", "2i", 0.1456, 0.584, 0.7411], ["O", "2i", 0.177, 0.9206, 0.5934], ["O", "2i", 0.2521, 0.9275, 0.1568], ["O", "2i", 0.2548, 0.5599, 0.3883], ["O", "2i", 0.2723, 0.1869, 0.7565], ["O", "2i", 0.45, 0.2603, 0.2853]], "relaxed_in": "r²SCAN+U (U = 3 eV on Cu)", "starting_structure": "a measured one from the Crystallography Open Database"}, "values": {"neel_temperature_without_4f_moments_K": null, "mean_field_temperature_without_4f_moments_K": 6.9, "curie_weiss_temperature_without_4f_moments_K": -6.9, "model_keeps_the_order": false, "magnon_bandwidth_meV": null, "mean_spins_with_what_they_induce_μB": {"Cu": 1.0}, "chief_couplings": [{"pair": "Cu–Cu", "distance_Å": 5.18, "neighbours": 2, "spins": "opposed", "J_meV": -0.89}, {"pair": "Cu–Cu", "distance_Å": 7.85, "neighbours": 2, "spins": "parallel", "J_meV": 0.0}, {"pair": "Cu–Cu", "distance_Å": 8.14, "neighbours": 2, "spins": "parallel", "J_meV": 0.0}, {"pair": "Cu–Cu", "distance_Å": 8.3, "neighbours": 2, "spins": "parallel", "J_meV": 0.0}, {"pair": "Cu–Cu", "distance_Å": 8.36, "neighbours": 2, "spins": "opposed", "J_meV": 0.0}, {"pair": "Cu–Cu", "distance_Å": 8.9, "neighbours": 2, "spins": "opposed", "J_meV": 0.0}, {"pair": "Cu–Cu", "distance_Å": 9.05, "neighbours": 2, "spins": "opposed", "J_meV": 0.0}]}, "ground_state": {"method": "r²SCAN+U", "program": "our DFT code", "energy_above_hull_meV_per_atom": 0, "magnetic_order_without_4f_moments": "antiferromagnetic"}, "notes_on_the_results": {"notes": ["They are fitted to E = −Σ J e·e over pairs of unit vectors, so a positive J favours parallel spins. There are 7 couplings, out to 9.0 Å, which take in those of longer bonds. They have as many terms as there are energies, so nothing tests the fit. The 4f spins of Tb are left out, since those electrons are held in the core. So these results are for the other spins alone. In the real crystal the 4f spins couple to those, which can change the order, its temperature and its magnons, most where the other spins' own couplings are weak.", "All of one atom's couplings add up to: Cu +1.79 meV. In such a sum each counts as positive where it favours this order. In the model, parallel spins lie 1.8 meV per spin above this order, with the structure held.", "Cooled in UppASD, the model ends in another collinear order, under 0.01 meV per spin below this order. That gain is 0.1% of the cooled state's energy. In that state the Cu–Cu pairs at 7.85 Å that are parallel in this order have a mean cosine of −1.00, and the Cu–Cu pairs at 9.05 Å that are opposed in this order have a mean cosine of +1.00.", "In a classical Monte Carlo (UppASD) the cooled state orders at 0.80 K, against 6.9 K in mean field. Since that state isn't the collinear order that was calculated, only the mean-field figure, which is nearly the same for both, is given as a value. Its couplings of over a twentieth of the strongest join the spins only into chains. The Monte Carlo's figure then rests on what little holds the order together, and on the shape of the sample that was simulated, so it isn't given as a value. Whether and where the real crystal orders would also depend on quantum fluctuations and on the anisotropy, which is left out."]}, "run_times": {"this_property": ["Our DFT code, r²SCAN+U single point, 14 runs (42 atoms, spin-polarised): from 18 s (18 k-points) to 32 s (24 k-points) on 16 vCPUs (AMD EPYC), summing to 5.8 min.", "UppASD, classical Heisenberg Monte Carlo temperature scan with the model's ground state and spin waves (2 spins and 14 couplings per cell, supercells of some thousands of spins): 32 s on 16 vCPUs (AMD EPYC).", "Together these used 1.7 vCPU-hours."]}}